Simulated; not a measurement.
{"title": "an adsorbed PtF₃ taking F from the terrace, and leaving as PtF₄, on Pt(111) with 9 F on the cell's terrace", "sort": "a metal adatom's uptake of a ligand, and its desorption", "process": "chemical etching, by neutral molecules or atoms in a vacuum, with no ions, light or solvent", "equation": "*PtF₃ + *F → PtF₄(g)", "notation": "A star marks an atom or group that is bound to the metal, and (g) one molecule in the gas. The adatom is written with every ligand that touches it, whether or not that also touches the terrace.", "surface": "Pt(111), with one Pt adatom as *PtF₃, and 9 further F on the terrace in each cell (8.4 per nm²). A learned potential relaxed 240 arrangements, and DFT 3 of the lowest that have just those ligands on the adatom, a further F near it and a whole terrace. The lowest that kept those ligands and the terrace in DFT is used, and another form may be lower.", "series": [{"series": "A metal's adatom takes a ligand from the terrace and desorbs (the element that it takes: F; the atoms of that element that it already has: 3; its other ligands, which are O atoms: 0; the atoms of that element on the cell's terrace: 9)", "what_changes": "the metal and its face", "here": "Pt on Pt(111)"}, {"series": "A metal's adatom takes a ligand from the terrace and desorbs (the metal and its face: Pt on Pt(111); the element that it takes: F; its other ligands, which are O atoms: 0; the atoms of that element on the cell's terrace: 9)", "what_changes": "the atoms of that element that it already has", "here": 3}, {"series": "A metal's adatom takes a ligand from the terrace and desorbs (the metal and its face: Pt on Pt(111); the element that it takes: F; the atoms of that element that it already has: 3; its other ligands, which are O atoms: 0)", "what_changes": "the atoms of that element on the cell's terrace", "here": 9}], "method": {"slab": "The slab was cut from the bulk crystal, with 4 atomic layers. The lowest 2 are held at the bulk's places. For this record DFT relaxed all but the 32 held atoms of the slab's 77 (Pt₆₅F₁₂), in a periodic cell of 11.10 by 11.10 Å at 120° (1.07 nm²) that is 22.5 Å high.", "dft": "Plane-wave PAW DFT, with a cutoff of 570 eV (around which the plane waves fade out), a 3×3 mesh of k-points centred on Γ, Gaussian smearing of 0.2 eV and a dipole correction. Each gas is one molecule in a box, at the same cutoff. Structures were converged on r²SCAN+rVV10's own forces, to 0.03 eV/Å unless a doubt says otherwise, by our optimiser, in which a learned potential only chooses the next point. Each energy is then a single point with a search for lower electronic states, magnetic ones included. The values in rev-vdW-DF2 and RPBE are such single points on r²SCAN+rVV10's structures, and not those methods' own minima or saddles. RPBE has no dispersion term, so can put a state that dispersion binds, as it does a large adsorbed molecule, far too high.", "search": "Paths were searched with the potential PET-MAD (PET-MAD-S 1.6, learned from r²SCAN without spin), with D3(BJ) added. From 8 choices of reacting atoms it relaxed 499 poses with the bonds half made, tried to climb from 74 of them to saddles, and drove the bonds from 40 other starts, and found 46 paths, repeats included. The choices were of these sorts: with F pulled along the terrace; with F pulled off the terrace. 6 of the lowest paths were then tried in DFT. The record gives the lowest, preferring those without side reactions. Each saddle has a negative curvature in DFT, and was followed down on both sides. A lower path, or another reaction altogether, may exist. Beside those counts, a second search from 80 new starts, with another learned potential, offered DFT one further path. A further search with the first potential set a terrace's F down all around the group, and pulled it in from 8 places where it came to rest. That gave no path, or none that looked clearly better, for DFT to follow. The path leaves out a move of over 1 Å on the terrace. So a learned potential tried 352 hops, turns and uptakes, in search of a whole route, with any minima that the terrace's symmetry or an exchange of like atoms relates taken as one. DFT sized 3 routes, by a few steps of relaxation at new minima, and across the proposed modes of new saddles.", "zero_point_terms": "They are harmonic, from the vibrations of 8 atoms at and around the reacting bonds, with all the others held.", "warnings": "The optimiser's points go through the program's interface for dynamics, which can warn of a trajectory's energy whenever the search jumps to an unrelated structure. A real change of electronic state at a given structure shows against its single point, and is then listed as a doubt."}, "known_errors": ["This sort of step hasn't been checked against measurements. In a related check of 14 measured bonds of H, O, Cl and I atoms to metals, r²SCAN+rVV10 overbound by a mean 12% (28% in the four with a halogen), where RPBE erred by 5%.", "In 25 such steps whose site and path were searched again, from other seeds and harder, the barrier moved by a mean 0.09 eV (16%). It fell by 0.1 to 0.2 eV in four, and rose by 0.1 to 0.5 eV in six. ", "Energies are electronic ones, extrapolated to no smearing, with no zero-point, thermal or entropy terms and no spin–orbit coupling. They hold for this slab and coverage, and the slab's size wasn't varied for this case.", "The adatom stands for one that a step edge, an ion or earlier etching has supplied, and the cost of making it isn't included. Real metals often etch through a thicker reacted layer, or as dimers and trimers, which weren't calculated."], "doubts": ["The leaving molecule has an open shell, for which semilocal DFT without spin–orbit coupling is less sure. That bears only on the energies to the gas.", "Some of these results are doubtful; see the notes after them."], "reacting_bonds": {"mechanism_searched": "The adatom binds one more F, which may also stay bound to the terrace. The path ends at the adsorbed PtF₄, if that has a minimum, and the desorption is then given only as an energy.", "bonds_to_form": ["Pt65–F71"]}, "outcome": "One saddle was found on the path. The step's largest rise is from the path's end to the products apart. The barrier counts from before a move of 1.4 Å to the path's start, whose own saddle wasn't located. At the path's end the new ligand is on 1 terrace atom.", "values": [{"quantity": "barrier"}, {"quantity": "reverse barrier"}, {"quantity": "largest rise", "definition": "Each method's own largest rise from one state to a later one, between the reactants and the products, among the states that it calculated. In r²SCAN+rVV10 it's from the path's end to the products apart.", "eV": {"r²SCAN+rVV10": 2.49, "rev-vdW-DF2": 1.95, "RPBE": 0.5}, "agreement": "The slab's 2 methods with dispersion span 0.54 eV, or 22% of r²SCAN+rVV10's value.", "zero_point_term_to_add_eV": {"r²SCAN+rVV10": -0.03}}, {"quantity": "reaction energy"}, {"quantity": "reaction energy before anything leaves"}, {"quantity": "desorption energy of what leaves", "definition": "The energy of the products apart less that of the path's end. It includes the surface's relaxation afterwards, and no barrier to it was searched for. The path's end may not be the adsorbed product's lowest form.", "eV": {"r²SCAN+rVV10": 2.49, "rev-vdW-DF2": 1.95, "RPBE": 0.36}, "agreement": "The slab's 2 methods with dispersion agree on the sign, and span 0.54 eV, or 22% of r²SCAN+rVV10's value. RPBE, without dispersion, has the same sign as r²SCAN+rVV10.", "zero_point_term_to_add_eV": {"r²SCAN+rVV10": -0.03}}, {"quantity": "reaction energy to the lowest adsorbed product found"}, {"quantity": "desorption energy from the lowest adsorbed product found", "definition": "The energy of the products apart less that of this adsorbed product. No barrier to it was searched for.", "eV": {"r²SCAN+rVV10": 2.69, "rev-vdW-DF2": 2.13, "RPBE": 0.53}, "agreement": "The slab's 2 methods with dispersion agree on the sign, and span 0.56 eV, or 21% of r²SCAN+rVV10's value. RPBE, without dispersion, has the same sign as r²SCAN+rVV10."}], "notes": ["In the surface after the step the other adsorbed F atoms are in the lowest arrangement that was relaxed for this record, so the energies to the gas include their rearranging."], "states": {"about": "All of these are r²SCAN+rVV10's, unless a key names another method. An atom's number is its place in the cell, and a bonded neighbour is any atom within about 1.3 times the sum of the covalent radii, which at a saddle can be a mere contact. Energies count from the surface before the step, with any arriving gas far away. An imaginary wavenumber is from DFT's curvature along a direction that the optimiser's model gave, so its size is a lower limit. Atoms' moments are Hirshfeld's. Where a molecule has no bound empty level, its LUMO is a state of its box. A d band's centre is taken from 10 eV below the Fermi level to 5 eV above. The dipole is the whole cell's, and is positive where its positive end is on top.", "in_order": [{"state": "the surface before the step", "is": "a minimum", "energy_eV": 0.0, "lengths_Å": {"Pt65–F71": 3.61}, "bonded_neighbours_Å": {"Pt65": "F66 1.88, F68 1.98, F67 1.98, Pt52 2.55, Pt56 2.55", "F71": "Pt49 1.91"}, "bader_charges_e": {"Pt65": 1.15, "F71": -0.49}, "work_function_eV": 8.53, "d_band_centres_from_the_fermi_level_eV": {"Pt65": -2.28}, "dipole_e_Å": -1.59}, {"state": "the path's start", "is": "a minimum", "energy_eV": 0.29, "lengths_Å": {"Pt65–F71": 3.03}, "other_bonds_since_the_reactants": "Pt49–F77, Pt52–F71 and Pt64–F71 formed, and Pt49–F71 and Pt59–F76 parted"}, {"state": "the saddle", "is": "a saddle", "energy_eV": 0.58, "lengths_Å": {"Pt65–F71": 2.44}, "imaginary_wavenumber_per_cm": 116, "bonded_neighbours_Å": {"Pt65": "F66 1.89, F68 1.98, F67 1.98, Pt56 2.53, Pt52 2.67", "F71": "Pt52 2.02"}, "bader_charges_e": {"Pt65": 1.25, "F71": -0.54}, "work_function_eV": 8.31, "dipole_e_Å": -1.46, "other_bonds_since_the_reactants": "Pt49–F77 and Pt52–F71 formed, and Pt49–F71 and Pt59–F76 parted"}, {"state": "the path's end", "is": "a minimum", "lengths_Å": {"Pt65–F71": 2.0}, "bonded_neighbours_Å": {"Pt65": "F66 1.89, F67 1.98, F68 1.98, F71 2.00, Pt56 2.57, Pt52 3.04", "F71": "Pt65 2.00, Pt52 2.10"}, "bader_charges_e": {"Pt65": 1.36, "F71": -0.55}, "work_function_eV": 8.01, "dipole_e_Å": -1.27, "other_bonds_since_the_reactants": "Pt49–F77 and Pt52–F71 formed, and Pt49–F71 and Pt59–F76 parted"}, {"state": "the surface after the step", "is": "a minimum", "work_function_eV": 7.77, "dipole_e_Å": -1.13}, {"state": "the leaving gas", "is": "a molecule of PtF₄", "lengths_Å": {"Pt65–F71": 1.85}, "bonded_neighbours_Å": {"Pt65": "F68 1.85, F67 1.85, F66 1.85, F71 1.85", "F71": "Pt65 1.85"}, "bader_charges_e": {"Pt65": 1.88, "F71": -0.47}, "moments_muB": {"molecule": 2.0, "Pt65": 1.15, "F66": 0.21, "F67": 0.21, "F68": 0.21}, "homo_lumo_gap_eV": {"r²SCAN+rVV10": 0.54}}]}, "structures": {"about": "Positions in Å of the reacting groups and the atoms that hold them, with the vacuum along +z. The minima and saddles are r²SCAN+rVV10's. The slab is periodic in its plane, so two bonded atoms may be printed a cell apart.", "the path's start": "Pt51 2.78 2.48 12.83; Pt52 1.48 4.88 12.90; Pt53 2.81 7.23 12.92; Pt56 4.21 4.84 12.84; Pt64 -1.42 4.80 12.81; Pt65 2.93 4.80 15.03; F66 3.36 4.76 16.86; F67 2.87 6.78 15.02; F68 2.90 2.82 14.96; F71 -0.04 4.90 14.43", "the saddle": "Pt51 2.76 2.06 12.80; Pt52 1.39 4.47 12.88; Pt53 2.80 6.80 12.90; Pt56 4.24 4.42 12.81; Pt64 -1.40 4.33 12.71; Pt65 2.99 4.35 15.01; F66 4.19 4.29 16.47; F67 2.95 6.32 14.99; F68 2.92 2.37 14.93; F71 0.58 4.56 14.72", "the path's end": "Pt51 2.77 2.61 12.88; Pt52 1.32 4.96 12.82; Pt53 2.79 7.30 12.94; Pt56 4.17 4.95 12.84; Pt64 -1.41 4.88 12.78; Pt65 3.19 4.94 15.22; F66 5.03 4.91 15.66; F67 3.13 6.91 15.09; F68 3.07 2.97 15.06; F71 1.22 5.01 14.91"}, "notes_on_the_results": {"doubts": ["The program warned of the electronic state or energy of the surface before the step (unconfirmed nonmagnetic state)."]}, "run_times": ["search for an adatom's site with the learned potential PET-MAD and D3(BJ), 2 runs (77 atoms): 1,057 to 1,132 s each on 16 vCPUs (AMD EPYC).", "r²SCAN+rVV10 relaxation, with the learned potential PET-MAD choosing the steps, 10 runs (72 to 77 atoms): 221 to 1,006 s each on 16 vCPUs (AMD EPYC, AMD EPYC 9755, Intel Xeon).", "r²SCAN+rVV10 single point, with a search for lower electronic states, 13 runs (72 to 77 atoms): 667 to 2,272 s each on 16 vCPUs (AMD EPYC, AMD EPYC 9755, Intel Xeon, Intel Xeon 6975P-C).", "r²SCAN+rVV10 relaxations of a molecule in the DFT code, from several shapes and spins (5 atoms): 2,149 s on 8 vCPUs (AMD EPYC).", "starts for a second search with the learned potential PET-MAD and D3(BJ), 2 runs (77 atoms): 282 to 631 s each on 8 vCPUs (AMD EPYC, Intel Xeon).", "searches for saddles and their ends with a learned potential, and not DFT, 9 runs (77 atoms): 30 to 214 s each on one shared H100.", "single points on a second search's paths with the learned potential PET-MAD and D3(BJ), 2 runs (77 atoms): 38 to 81 s each on 4 vCPUs (AMD EPYC, Intel Xeon).", "search for the step's paths with the learned potential PET-MAD and D3(BJ), 2 runs (77 atoms): 1,060 to 2,257 s each on 16 vCPUs (AMD EPYC, Intel Xeon).", "r²SCAN+rVV10 search for saddles and their ends in the DFT code, with the learned potential PET-MAD choosing the steps (77 atoms): 6,867 s on 16 vCPUs (Intel Xeon 6975P-C).", "relaxations with the learned potential PET-MAD and D3(BJ) (72 atoms): 356 s on 8 vCPUs (Intel Xeon).", "r²SCAN+rVV10 relaxation of a molecule in the DFT code, with the learned potential PET-MAD choosing the steps, 2 runs (5 atoms): 84 to 105 s each on 8 vCPUs (AMD EPYC).", "r²SCAN+rVV10 single point of a molecule in the DFT code, with a search for lower electronic states, 2 runs (5 atoms): 71 to 76 s each on 8 vCPUs (AMD EPYC).", "rev-vdW-DF2 single point of a molecule in the DFT code, with a search for lower electronic states (5 atoms): 39 s on 8 vCPUs (AMD EPYC).", "RPBE single point of a molecule in the DFT code, with a search for lower electronic states (5 atoms): 23 s on 8 vCPUs (AMD EPYC).", "rev-vdW-DF2 single point, with a search for lower electronic states, 2 runs (77 atoms): 645 to 695 s each on 16 vCPUs (AMD EPYC, Intel Xeon).", "RPBE single point, with a search for lower electronic states, 2 runs (77 atoms): 757 to 950 s each on 16 vCPUs (Intel Xeon).", "rev-vdW-DF2 single points on 3 structures in the DFT code, with a search for lower electronic states (77 atoms): 1,275 s on 16 vCPUs (AMD EPYC).", "RPBE single points on 3 structures in the DFT code, with a search for lower electronic states (77 atoms): 3,186 s on 16 vCPUs (Intel Xeon).", "r²SCAN+rVV10 force constants by finite differences in the DFT code, 4 runs (72 to 77 atoms): 1,330 to 5,454 s each on 16 vCPUs (AMD EPYC, Intel Xeon, Intel Xeon 6975P-C, Intel Xeon Platinum 8488C).", "r²SCAN+rVV10 force constants by finite differences in the DFT code (5 atoms): 251 s on 8 vCPUs (AMD EPYC).", "search for paths from an adatom's other sides with the learned potential PET-MAD and D3(BJ) (77 atoms): 768 s on 16 vCPUs (Intel Xeon).", "relaxations with a learned potential, and not DFT (77 atoms): 1 s on one shared H100.", "r²SCAN+rVV10 rough relaxation of a proposed saddle across its mode in the DFT code, with the learned potential PET-MAD choosing the steps, 3 runs (77 atoms): 193 to 588 s each on 16 vCPUs (AMD EPYC 9755, Intel Xeon 6975P-C).", "r²SCAN+rVV10 rough relaxation of a proposed minimum in the DFT code, with the learned potential PET-MAD choosing the steps (77 atoms): 231 s on 16 vCPUs (AMD EPYC 9755)."]}